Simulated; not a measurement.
{"material": "amorphous Si₄₈Se₅₂", "family": "infrared chalcogenide glasses", "design": {"base": "Se", "second": "Si", "second_percent": 48, "third": null, "third_percent": 0, "fourth": null, "fourth_percent": 0}, "nominal_atomic_percent": {"Se": 52.0, "Si": 48.0}, "method": "A learned potential (a NEP) cooled 6 melts of about 100 atoms (starting temperature 1200 K) at 0.7 K/ps, under 0.3 GPa, and another, PET-MAD, annealed them. r²SCAN+rVV10 then relaxed each glass's atoms and volume at 0 K. The melts were cooled under a load, which was chosen to bring six trial glasses near their measured densities. So fast a quench leaves more disorder than a real glass has, and the composition may really crystallise or unmix. VASP then calculated the cells in r²SCAN+rVV10 at one k-point, without spin. A cell counts as relaxed if no force is over 0.15 eV/Å. A learned potential proposes how the ions follow a strain or a field, and directions in which it slides are pinned. That can leave one cell's modulus a fifth too high. The moduli are Voigt's averages, an upper bound. Neighbours are counted within 0.4 Å of the sum of their covalent radii but not across four-membered rings, and their means are over the atoms. The mean bond length averages each kind of bond's median. The formation energy is from the elements' crystals and molecules, whose runs had their own cutoff and k-meshes, with no correction. The electrons' responses are plain r²SCAN's. The spectrum is of independent electrons on a finer mesh, with the empty bands raised by HSE06's shift. Tauc's line is fitted where α is 100,000 to 400,000 per cm. The index is at 1550 nm, from that spectrum alone. The index leaves out the defects' absorption, below the Tauc gap or under 0.25 eV in r²SCAN. A nearly gapless cell's index can be a fifth from the others'.", "check_against_measurements": {"summary": "Against measurements on chalcogenide films and glasses, this method's mean error, and its root-mean-square error in a change, were: density 3% low and 4% (32 cases, and 1 with no value); Young's modulus 14% low and 20% (32 cases); index 7% high and 11% (18 cases); dielectric constant κ 4% high and 24% (8 cases, and 2 with no value); Tauc gap 22% low and 29% (27 cases). Over amorphous materials of all sorts, they were 1% high and 2% for 50 bond lengths, and 1% high and 13% for 53 coordination numbers. Between like materials the Tauc gap did no better than predicting no change. There were too few cases to judge dielectric constant κ. No formation energy or thermal conductivity was compared.", "properties": {"density": {"bar": "met", "least_change_taken_as_resolved": "10%"}, "Young's modulus": {"bar": "missed, with an error in a change of 20%, against a bar of 13% and 44% for predicting no change", "least_change_taken_as_resolved": "22%"}, "refractive index": {"bar": "missed, with an error in a change of 11%, against a bar of 3.5% and 22% for predicting no change", "least_change_taken_as_resolved": "13%"}, "mean bond length": {"bar": "missed, with an error in a change of 2.7% among films, against a bar of 2% and 22% for predicting no change", "least_change_taken_as_resolved": "4%"}, "mean coordination number": {"bar": "missed, with an error in a change of 13% (15% among films), against a bar of 10% and 69% for predicting no change", "least_change_taken_as_resolved": "17%"}}, "failed": {"Tauc gap, between like materials": "an error in a change of 29%, against a bar of 9% and 24% for predicting no change"}}, "remarks": ["Tauc's line is fitted to the cells' mean r²SCAN spectrum of independent electrons, raised by that much, where α is 100,000 to 400,000 cm⁻¹."], "density_g_per_cm3": {"mean": 3.233, "standard_error": 0.042, "cells": 6}, "youngs_modulus_gpa": {"mean": 29.018, "standard_error": 1.64, "cells": 6}, "refractive_index": {"mean": 2.438, "standard_error": 0.034, "cells": 4}, "static_dielectric_constant": {"mean": 7.904, "standard_error": 0.421, "cells": 4}, "tauc_gap_ev": {"mean": 2.044, "standard_error": 0.036, "cells": 4}, "mean_coordination": {"mean": 2.96, "standard_error": 0.0, "cells": 6}, "mean_bond_length_angstrom": {"mean": 2.317, "standard_error": 0.001, "cells": 6}, "formation_energy_ev_per_atom": {"mean": -0.259, "standard_error": 0.003, "cells": 6}, "reuss_lower_bound_on_youngs_modulus_gpa": 26.088, "neighbours": {"Se": {"Si": {"number": 2.003, "median_distance_angstrom": 2.299}}, "Si": {"Se": {"number": 2.17, "median_distance_angstrom": 2.299}, "Si": {"number": 1.819, "median_distance_angstrom": 2.361}}}, "spectrum": {"note": "Near and below the gap it includes the defect states that so fast a quench leaves.", "photon_energy_ev": [1.0, 1.5, 2.0, 2.5, 3.0, 3.5, 4.0, 4.5, 5.0], "epsilon_2": [0.0, 0.532, 0.567, 1.054, 2.266, 3.69, 5.347, 6.603, 7.899]}, "notes_on_the_results": {"remarks": ["HSE06's highest filled and lowest empty levels at Γ, which may be a defect's, lie 1.18, 1.80, 1.31, 1.20 eV apart in the cells. It puts the six levels on each side of the gap 0.51 eV further apart, on average, than r²SCAN does.", "The cells' own indices are 2.389, 2.533, 2.392, 2.433, and those cells' mean density is 3.230 g/cm³."]}, "run_times": ["melt and quench on a learned NEP in LAMMPS, and an anneal on PET-MAD-S 1.6, 6 runs (100 atoms): 941 to 1,839 s each on 4 vCPUs (AMD EPYC, Intel Xeon).", "r²SCAN+rVV10 relaxation in VASP, 6 runs (100 atoms): 379 to 1,039 s each on 16 vCPUs (AMD EPYC, Intel Xeon).", "r²SCAN response to a field in VASP, 4 runs (100 atoms): 830 to 1,494 s each on 16 vCPUs (AMD EPYC, Intel Xeon).", "r²SCAN+rVV10 force constants in VASP, 4 runs (100 atoms): 458 to 737 s each on 16 vCPUs (AMD EPYC).", "r²SCAN+rVV10 elastic constants in VASP, 6 runs (100 atoms): 710 to 1,076 s each on 16 vCPUs (AMD EPYC, Intel Xeon).", "HSE06 levels in VASP, 4 runs (100 atoms): 112 to 185 s each on 16 vCPUs (AMD EPYC, Intel Xeon).", "r²SCAN optical spectrum in VASP, 4 runs (100 atoms): 360 to 733 s each on 16 vCPUs (AMD EPYC, Intel Xeon)."]}